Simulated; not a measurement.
{"formula": "MgTiPdAu", "space_group": "F-43m", "property": "plasma frequency and Fermi velocity", "method": {"name": "r²SCAN", "program": "The DFT code and BoltzTraP2 26.3.1", "known_error": "In our tests on 28 metals, its plasma frequencies missed the measured ones by 13% in the median and were mostly too high, most of all in the magnets Fe and FeSn, at 1.7 and 2.6 times the measured."}, "notes": ["BoltzTraP2 interpolated the bands from 120 irreducible k-points. The sums over the Fermi surface are at 300 K, without spin–orbit coupling. The plasma frequency is Drude's, unscreened. All electrons are taken to have one mean free path λ, which isn't calculated. Correlations that make electrons heavier are left out."], "structure": {"cell": {"a": 6.398}, "sites": [["Mg", "4a", 0, 0, 0], ["Ti", "4b", 0.5, 0.5, 0.5], ["Pd", "4c", 0.25, 0.25, 0.25], ["Au", "4d", 0.75, 0.75, 0.75]], "relaxed_in": "r²SCAN", "starting_structure": "a calculated one from the Alexandria database"}, "values": {"plasma_frequency_eV": 4.91, "rms_fermi_velocity_1e5_m_per_s": 4.47, "resistivity_times_mean_free_path_1e-16_ohm_m2": 9.61}, "ground_state": {"method": "r²SCAN", "program": "dft", "energy_above_hull_meV_per_atom": 54, "magnetic_order": "none"}, "notes_on_the_results": {"notes": ["On their own k-mesh, these sums have 0.76 states per eV and atom at the Fermi level."]}, "run_times": {"this_property": ["r²SCAN single point with band energies, 3 runs (4 atoms, 9×9×9 k-mesh): from 9 s (bands at 47 k-points) to 43 s (bands at 320 k-points) on 4 vCPUs (Intel Xeon), summing to 65 s.", "BoltzTraP2, band interpolation and Boltzmann transport, 2 runs (4 atoms, 4 bands): 6 s (120 irreducible k-points) and 7 s (47 irreducible k-points) on 4 vCPUs (AMD EPYC).", "Together these used 5.2 vCPU-minutes."]}}